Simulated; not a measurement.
{"formula": "TiCrC", "space_group": "P-62m", "property": "surface energy and work function", "of": {"face": "(1 0 -1 0)", "termination": "Ti, with C at 0.39 Å beneath it as cut"}, "method": {"name": "r²SCAN on a slab", "program": "dft", "known_error": "In our r²SCAN tests on four faces of Fe and Ni, work functions were 0.25 to 1.0 eV too low, and Fe's mean surface energy matched measurement; other magnets' are untested."}, "notes": ["The slab was started in the crystal's magnetic order, and no other was tried at the face.", "The surface stress is rough: in our test on one face of a metal, it went from 0.8 to 1.9 N/m with the mesh and the thickness.", "The moments are sizes, for each element's outermost atoms, however deep those lie. Each is within a sphere whose radius is about 0.4 of its atom's shortest bond, so a change in that bond at the face changes the value by that alone.", "The cut breaks 22.3 Ti–C (2.34 Å), 22.3 Ti–Cr (2.52 Å), 22.3 Ti–Ti (3.08 Å) and 11.1 Cr–C (2.25 Å) bonds per nm², for the two new faces together.", "The slab is bare and stoichiometric. A learned potential (PET-OMat) chose its cut and starting positions, from which r²SCAN relaxed it. A reconstruction may have been missed, and no other thickness was tried.", "The remaining notes are on the crystal's structure and ground state.", "r²SCAN can give a metal moments that are too large, or that the real one lacks, and can choose the wrong order."], "structure": {"cell": {"a": 5.886, "c": 3.047}, "sites": [["Ti", "3f", 0.4095, 0, 0], ["Cr", "3g", 0.7516, 0, 0.5], ["C", "1a", 0, 0, 0], ["C", "2d", "1/3", "2/3", 0.5]], "relaxed_in": "r²SCAN", "starting_structure": "a guess, made by putting other elements into a known structure and scaling its cell", "slab": {"atoms": 18, "thickness_A": 10.2, "surface_cell": {"a": 3.05, "b": 5.89, "gamma": 90.0}}}, "values": {"surface_energy_J_per_m2": 2.38, "work_function_eV": 3.21, "tensile_surface_stress_averaged_over_directions_N_per_m": 1.7, "outer_atoms_move_out_from_slab_middle_A": {"Ti": -0.14}, "moment_within_spheres_of_topmost_atoms_μB": {"Cr": 2.55}, "their_moment_within_spheres_in_the_crystal_μB": {"Cr": 1.37}}, "ground_state": {"method": "r²SCAN", "program": "dft", "energy_above_hull_meV_per_atom": 300, "magnetic_order": "ferromagnetic"}, "run_times": {"this_property": ["The learned potential PET-OMat, first guess at the structure, which DFT may not use (9 atoms): 11 s on 4 vCPUs (Intel Xeon).", "The learned potential PET-OMat, screening and relaxations of candidate slabs, 3 runs (at most 96 atoms): from 28 s (1 face) to 2.4 min (10 faces) on 16 vCPUs, summing to 4.8 min.", "r²SCAN relaxation in a fixed cell, 3 runs (spin-polarised, cell with vacuum): from 76 s (36 atoms, 49 k-points, 10 steps) to 1.8 min (36 atoms, 48 k-points, 5 steps) on 16 vCPUs, summing to 4.8 min.", "r²SCAN single point, 6 runs (spin-polarised): from 22 s (9 atoms, 2,200 k-points) to 2.9 min (36 atoms, 108 k-points, cell with vacuum) on 16 vCPUs (AMD EPYC), summing to 7.0 min.", "Together these used 4.4 vCPU-hours.", "These runs were for 3 cuts of its faces together."]}}